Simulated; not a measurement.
{"formula": "CsPbI2Br", "space_group": "Pnma", "property": "an insulator's gap by GW with its levels iterated, and r²SCAN's screening held", "method": {"name": "evGW₀, starting from the crystal as relaxed in r²SCAN+rVV10", "program": "VASP 6.6.1; our DFT code", "as_run": ["evGW₀, by VASP on top of our DFT code's G₀W₀, on the structure that r²SCAN+rVV10 relaxed in our DFT code, without spin–orbit coupling or phonons. The levels in G are iterated, while the orbitals and the screening stay r²SCAN's."], "by_quantity": ["band gap, least direct gap: evGW₀"], "in_general": "The quasiparticle levels are put back into the Green's function until they reproduce themselves, while the orbitals and the screening stay r²SCAN's. That suits s and p semiconductors, and fails where r²SCAN's bands are poor. Spin–orbit coupling and phonons are left out. On nine simple solids it missed measured gaps, with phonons' effect removed, by 0.1 eV on average and 0.4 at worst. Our DFT code calculates the first step and VASP the further cycles. Our own scripts extrapolate the first step in plane waves and k-points, add the cycles' change, and interpolate onto denser bands.", "caveats": ["The real perovskite has I and Br mixed. This is an ordered model of it."]}, "notes": ["evGW₀, by VASP on top of our DFT code's G₀W₀, on the structure that r²SCAN+rVV10 relaxed in our DFT code, without spin–orbit coupling or phonons. The levels in G are iterated, while the orbitals and the screening stay r²SCAN's."], "values": {"band_gap_by_evGW₀_in_eV": 3.36, "least_direct_gap_by_evGW₀_in_eV": 3.36}, "structure": {"cell": {"a": 8.96, "b": 11.59, "c": 8.555}, "sites": [["Cs", "4c", 0.0803, 0.25, 0.5038], ["Pb", "4a", 0, 0, 0], ["I", "8d", 0.2025, 0.5485, 0.6979], ["Br", "4c", 0.4802, 0.25, 0.5877]], "relaxed_in": "r²SCAN+rVV10", "starting_structure": "a guess, made by putting Br on a third of the I sites of the black orthorhombic CsPbI3 from the Crystallography Open Database"}, "notes_on_the_results": {"notes": ["Band gap by evGW₀: 3.36 eV, direct, at Γ.", "Between the two edge states r²SCAN gives a gap of 2.15 eV, one step of GW from it gives 3.22 and evGW₀ gives 3.36.", "One step keeps only the share Z of the correction, 0.79 at the top and 0.80 at the bottom, and iterating the levels restores part of the rest.", "Convergence: the first step is our DFT code's, extrapolated in its k-mesh and basis, with a remainder that is fitted to higher cutoffs in small cells. What the cycles add to it is VASP's, on 2 k-points with the screening cut off at 100 eV. The numerical error is about ±0.09 eV, its largest part from the first step's extrapolations.", "Spin–orbit coupling narrows r²SCAN's gap by 1.06 eV, which isn't included."], "on_the_method": {"caveats": ["The numerical error is about ±0.09 eV, its largest part from the first step's extrapolations."], "uncertainty_of_the_calculation": {"band gap": "0.09 eV"}}}, "run_times": {"this_calculation": ["Our DFT code, G₀W₀@r²SCAN quasiparticle energies with their ground state, 2 runs (20 atoms): 1.7 min (4 k-points, 2,145 bands, 100 eV screening cutoff) and 1.8 min (1 k-point, 2,334 bands, 105 eV screening cutoff) on 16 vCPUs (Intel Xeon).", "Our DFT code, G₀W₀@r²SCAN quasiparticle energies with their ground state, 3 runs (20 atoms): from 47 s (8 k-points, 2,145 bands, 100 eV screening cutoff) to 8.7 min (1 k-point, 8,621 bands, 260 eV screening cutoff) on 60 vCPUs (AMD EPYC), summing to 12 min.", "Our DFT code, G₀W₀@r²SCAN quasiparticle energies with their ground state (20 atoms, 1 k-point, 2,145 bands, 100 eV screening cutoff): 51 s on 4 vCPUs (AMD EPYC).", "Our DFT code, r²SCAN+rVV10 single point with band energies (20 atoms, 18 k-points, bands at 1 k-point): 17 s on 4 vCPUs (AMD EPYC).", "Our DFT code, r²SCAN single point (20 atoms, 18 k-points): 21 s on 4 vCPUs (AMD EPYC).", "Our DFT code, r²SCAN single point (20 atoms, 54 k-points): 10 s on 16 vCPUs (AMD EPYC).", "Our DFT code, r²SCAN single point with band energies (20 atoms, 18 k-points, bands at 47 k-points): 16 s on 16 vCPUs (AMD EPYC).", "Our DFT code, r²SCAN single point with band energies (20 atoms, 18 k-points, bands at 4 k-points): 18 s on 4 vCPUs (AMD EPYC).", "Our DFT code, r²SCAN+SOC single point with band energies (20 atoms, 18 k-points, with a search for the band edges over many further k-points): 36 s on 16 vCPUs (AMD EPYC)."]}}